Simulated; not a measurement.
{"formula": "GdCu3Fe4O12", "space_group": "Im-3", "property": "a calculation that gave no result", "of": {"calculation": "magnetocrystalline anisotropy", "settings": {"functional": "r2SCAN", "self-consistent": true}}, "method": {"name": "magnetocrystalline anisotropy, for the crystal as relaxed in r²SCAN+U (U = 3 eV on Cu and 2.5 eV on Fe)", "program": "dft"}, "notes": ["The remaining notes are on the crystal's structure and ground state.", "The measured crystal that matches it was made under high pressure, and may be only metastable at normal pressure.", "In our tests on oxides, the gap in r²SCAN with a U missed measured ones by 0.5 eV on average, and was about as often too wide as too narrow.", "r²SCAN+U can choose the wrong magnetic order, or give one to a crystal that really has none."], "structure": {"cell": {"a": 7.381}, "sites": [["Gd", "2a", 0, 0, 0], ["Cu", "6b", 0, 0.5, 0.5], ["Fe", "8c", 0.25, 0.25, 0.25], ["O", "24g", 0, 0.1659, 0.3088]], "relaxed_in": "r²SCAN+U (U = 3 eV on Cu and 2.5 eV on Fe)", "starting_structure": "a measured one from the Crystallography Open Database"}, "ground_state": {"method": "r²SCAN+U", "program": "dft", "energy_above_hull_meV_per_atom": 35, "magnetic_order": "antiferromagnetic"}, "notes_on_the_results": {"notes": ["The anisotropy is not settled, since in r²SCAN the spins don't keep the calculated order."]}, "run_times": {"this_calculation": ["r²SCAN single point with force-theorem magnetic anisotropy, stopped by an error, 2 runs (40 atoms, spin-polarised): 2.5 min (54 k-points) and 3.8 min (3×3×3 k-mesh) on 16 vCPUs (AMD EPYC).", "r²SCAN single point with force-theorem magnetic anisotropy, 2 runs (40 atoms, spin-polarised): 2.2 min (3×3×3 k-mesh) and 11 min (54 k-points) on 16 vCPUs (AMD EPYC).", "Together these used 5.3 vCPU-hours."]}}